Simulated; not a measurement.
{"fragment": "Ti(C6H6)2", "formula": "TiC12H12", "abbreviations": {"C6H6": "benzene, C6H6"}, "face": "C54-TiSi₂(111)", "about": "Part of a network of reactions for the thermal atomic layer deposition of TiSi2 on itself. The slab was cut from the crystal at rev-vdW-DF2's lattice (a = 4.805, b = 8.267, c = 8.541 Å), and is 6.9 Å thick, with its lowest 42% of atoms held and Si outermost. In rev-vdW-DF2 it had the lowest surface energy of 26 endings of 9 low-index faces that aren't polar, each in its smallest cell, at chemical potentials midway between those of the film's equilibria with its two neighbouring solids. In rev-vdW-DF2's tests of this slab with Cl, CO and an adatom, a finer k-mesh than the energies' moved an energy of adsorption by up to 0.01 eV (1.1%), a wider cell (where the site was the same) by 0.006 eV (0.5%), and more held layers by 0.04 eV (3.5%), where the percentages are of those energies' mean size. The film is taken to be this form of the crystal, though it may grow in another, or be amorphous.", "method": "Plane-wave PAW DFT. rev-vdW-DF2 made the structures and vibrations, from starts that learned potentials proposed, and r²SCAN+rVV10, optB88-vdW and RPBE are single points on those structures. optB88-vdW is close kin to rev-vdW-DF2, so their agreement shows little, and RPBE has no dispersion, so it binds large fragments too weakly. A star marks what is adsorbed. Each fragment is alone in its cell on a clean face, where a film that grows is crowded and rough. Energies are electronic, with no zero-point energy unless they say so. The slab is Ti32Si64, with its lowest 40 atoms held, in a cell of 1.82 nm² by 25 Å, with a dipole correction. Its k-mesh is 2×2 shifted for structures and 2×2 shifted for energies, which are extrapolated from a Gaussian smearing of 0.2 eV. Each energy had a search for lower electronic states. rev-vdW-DF2's also tested for a magnet, and the other methods have spin only where it found one. Free molecules and solids were relaxed in rev-vdW-DF2 too, in cells and meshes of their own, and each method has one cutoff for them and the slab. Atoms count as bonded within 1.22 times the sum of their covalent radii plus 0.1 Å, and hollows of different stacking aren't told apart. Wavenumbers are with the slab held still, so by the reduced mass the stretch of a bond to one of its atoms is too low, by up to about half where that atom is much the lighter.", "search": "The learned potential PET-MAD relaxed 112 starts, which were made by bringing the free molecule down onto the face, so a form that lies behind a barrier isn't among them. It then tried 96 changes to the lowest. Another learned potential relaxed 144 more starts. DFT relaxed 4 of the proposed structures.", "known_errors": ["Against 9 binding energies of H, O and small molecules on Ru, Rh and Ir, derived from measurements, the mean absolute error was 0.33 eV (29% of the mean size) in rev-vdW-DF2, 0.49 (43%) in r²SCAN+rVV10, 0.33 (29%) in optB88-vdW and 0.29 (25%) in RPBE. In rev-vdW-DF2, all of them were too strong. RPBE's error is mostly that of NH₃ and two alkanes, which it binds too weakly or not at all. In rev-vdW-DF2, 7 differences between them of over 0.2 eV (0.61 on average) were 25% off, and 100% had the right sign. So rev-vdW-DF2 missed our pass mark (0.2 eV and 25%, with differences under 50% off and 85% right in sign). Trends between faces are barely tested. No measured case had a halogen, a precursor or a large ligand, or was on Mo or a compound.", "In all 26 whole reactions that were checked against tabulated enthalpies (of metal halides, carbonyls and RuO₄), all four methods put the way from the gaseous precursor to the film too far uphill, by a mean 1.6 to 1.9 eV a molecule (47% to 57% of the mean size). Their spread doesn't show this error, and how it's shared among the steps is unknown.", "A random 75 early fragments were searched again, about three times as hard and from another seed. In rev-vdW-DF2 that found a state over 0.1 eV lower (3% of a mean formation energy) in 6 of them, by at most 0.8 eV. The larger ones among them had had about 50 to 65 starts on PET-MAD, where later ones have 112."], "adsorption_energy_eV": {"reaction": "Ti(C6H6)2(g) → Ti(C6H6)2*", "rev-vdW-DF2": -1.06, "r²SCAN+rVV10": -1.16, "optB88-vdW": -1.16, "RPBE": 0.24, "range": "1.40 eV, 155% of their mean size (0.10 eV without RPBE)", "signs": "differ, but only by RPBE's"}, "formation_energy_eV": {"reaction": "Ti(solid) + 12 CH4(g) → Ti(C6H6)2* + 18 H2(g)", "rev-vdW-DF2": 11.55, "r²SCAN+rVV10": 13.15, "optB88-vdW": 11.35, "RPBE": 14.69, "range": "3.34 eV, 26% of their mean size (1.80 eV without RPBE)", "signs": "agree"}, "desorption": {"about": "Whole, by detailed balance with an ideal gas, assuming that every collision sticks with no barrier, on 15 sites a nm². It may react sooner. The adsorbate's atoms vibrate harmonically on a rigid slab, with imaginary modes and those under 50 cm⁻¹ raised to that, which understates the entropy of what is loosely bound.", "°C": [200, 300, 400], "rev-vdW-DF2_zero_point_change_on_adsorbing_eV": 0.07, "free_energy_of_adsorption_at_10_Pa_eV": {"rev-vdW-DF2": [0.31, 0.58, 0.84], "r²SCAN+rVV10": [0.21, 0.48, 0.74], "optB88-vdW": [0.21, 0.48, 0.74]}, "log10_rate_constant_per_s": {"rev-vdW-DF2": [7.1, 8.8, 10.0], "r²SCAN+rVV10": [6.0, 7.9, 9.2], "optB88-vdW": [6.0, 7.9, 9.2], "range": [1.1, 0.9, 0.8]}, "unbound_at_this_structure_or_too_weakly_bound_for_a_rate_in": ["RPBE"]}, "in_rev-vdW-DF2": {"bonded": "Ti to 1 Si", "bonds_to_the_slab_Å": {"Ti1–Si(s)": [2.89]}, "own_bonds_Å": {"Ti1–C2": 2.32, "Ti1–C4": 2.31, "C2–C4": 1.42, "Ti1–C6": 2.35, "C4–C6": 1.41, "Ti1–C8": 2.36, "C6–C8": 1.42, "Ti1–C10": 2.35, "C8–C10": 1.41, "Ti1–C12": 2.31, "C2–C12": 1.42, "C10–C12": 1.41, "Ti1–C14": 2.37, "Ti1–C16": 2.36, "C14–C16": 1.41, "Ti1–C18": 2.32, "C16–C18": 1.41, "Ti1–C20": 2.32, "C18–C20": 1.42, "Ti1–C22": 2.32, "C20–C22": 1.42, "Ti1–C24": 2.35, "C14–C24": 1.42, "C22–C24": 1.41}, "bader_charge_e": 0.4, "bader_charges_e": {"Ti1": 1.38, "C2": -0.11, "C4": -0.13, "C6": -0.13, "C8": -0.15, "C10": -0.14, "C12": -0.13, "C14": -0.14, "C16": -0.13, "C18": -0.12, "C20": -0.11, "C22": -0.12, "C24": -0.13}, "work_function_eV": {"clean": 4.68, "with_it": 3.63}, "moment_of_the_cell_μB": 0.44, "largest_move_of_a_slab_atom_Å": 0.21, "wavenumbers_cm-1": "37 48 50 60 68 71 108 110 186 230 271 280 288 366 369 377 383 388 419 585 590 591 599 609 620 725 734 790 796 816 824 837 858 882 883 912 914 960 962 984 986 999 1004 1005 1010 1112 1113 1115 1118 1122 1132 1308 1309 1366 1373 1414 1416 1425 1426 1450 1452 1456 1462 3057 3073 3081 3084 3094 3096 3105 3109 3111 3114 3123 3131", "structure_Å": "Ti1 0.00 0.00 3.02; C2 0.14 -1.40 4.87; H3 0.07 -1.12 5.92; C4 -1.04 -1.73 4.15; H5 -2.01 -1.70 4.65; C6 -0.94 -2.15 2.80; H7 -1.82 -2.44 2.23; C8 0.34 -2.18 2.19; H9 0.42 -2.52 1.15; C10 1.51 -1.79 2.87; H11 2.47 -1.80 2.36; C12 1.41 -1.38 4.22; H13 2.30 -1.09 4.78; C14 -0.23 2.21 2.20; H15 -0.19 2.53 1.16; C16 0.98 2.14 2.93; H17 1.92 2.41 2.46; C18 0.94 1.71 4.28; H19 1.86 1.66 4.87; C20 -0.30 1.38 4.87; H21 -0.34 1.08 5.92; C22 -1.50 1.39 4.11; H23 -2.45 1.10 4.57; C24 -1.46 1.82 2.77; H25 -2.37 1.87 2.16; Si(s) -0.58 -0.15 0.20"}, "run_times": ["a search for a fragment's poses with the learned potential PET-MAD (121 atoms): 1,454 s on 16 vCPUs (AMD EPYC).", "relaxations with a learned potential, and not DFT (121 atoms): 39 s on one shared H100.", "rev-vdW-DF2 relaxation of a slab, 5 runs (96 to 121 atoms): 48 to 1,475 s each on 16 vCPUs (AMD EPYC, Intel Xeon).", "rev-vdW-DF2 single point on a slab, with a search for lower electronic states, 3 runs (96 to 121 atoms): 31 to 215 s each on 16 vCPUs (AMD EPYC).", "r²SCAN+rVV10 single point on a slab, with a search for lower electronic states, 2 runs (96 to 121 atoms): 117 to 168 s each on 16 vCPUs (AMD EPYC).", "optB88-vdW single point on a slab, with a search for lower electronic states, 2 runs (96 to 121 atoms): 30 to 263 s each on 16 vCPUs (AMD EPYC).", "RPBE single point on a slab, with a search for lower electronic states, 2 runs (96 to 121 atoms): 22 to 167 s each on 16 vCPUs (AMD EPYC).", "rev-vdW-DF2 force constants of an adsorbate by finite differences in the DFT code, 5 runs (121 atoms): 834 to 1,128 s each on 16 vCPUs (AMD EPYC)."]}